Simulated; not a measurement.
{"material": "amorphous Al₅₂Ca₃₅Si₁₃ oxide", "family": "silicate glasses and oxynitrides", "design": {"base": "Al", "second": "Ca", "second_percent": 35, "third": "Si", "third_percent": 13, "fourth": null, "fourth_percent": 0, "nitrogen": 0}, "nominal_atomic_percent": {"Al": 21.76, "Ca": 14.64, "O": 58.16, "Si": 5.44}, "method": "The learned potential PET-MAD-S 1.6 cooled 6 melts of about 101 atoms (starting temperature 3200 to 3800 K) at 71 to 83 K/ps, with its pressure corrected to DFT's, to 45% of their starting temperature, and then to 300 K in a few ps. r²SCAN+rVV10 then relaxed each glass's atoms and volume at 0 K. Springs kept the hot anions from pairing. So fast a quench leaves more disorder than a real glass has, and the composition may really crystallise or unmix. VASP then calculated the cells in r²SCAN+rVV10 at one k-point, without spin. A cell counts as relaxed if no force is over 0.15 eV/Å. A learned potential proposes how the ions follow a strain or a field, and directions in which it slides are pinned. That can leave one cell's modulus a fifth too high. The moduli are Voigt's averages, an upper bound. Neighbours are counted within 1.32 times the cation's usual distance to its three nearest anions, and their means are over the cations. The mean bond length averages each kind of bond's median. The formation energy is from the elements' crystals and molecules, whose runs had their own cutoff and k-meshes, with no correction. The electrons' responses are plain r²SCAN's. The spectrum is of independent electrons on a finer mesh, with the empty bands raised by HSE06's shift. Tauc's line is fitted where α is 30,000 to 200,000 per cm, and no gap is given where it ends well below the cells' lowest transitions. The index is at 633 nm, from ε∞ in a finite field, with that spectrum's dispersion.", "check_against_measurements": {"summary": "Against measurements on dense films and bulk glasses of oxides and oxynitrides, this method's mean error, and its root-mean-square error in a change, were: density 1% low and 5% (45 cases); Young's modulus 18% low and 21% (29 cases); index 1% high and 3% (34 cases); dielectric constant κ 3% low and 37% (76 cases); Tauc gap 13% low and 23% (31 cases, and 1 with no value). Over amorphous materials of all sorts, they were 1% high and 2% for 50 bond lengths, and 1% high and 13% for 53 coordination numbers. No formation energy or thermal conductivity was compared.", "properties": {"density": {"bar": "met", "least_change_taken_as_resolved": "12%"}, "Young's modulus": {"bar": "missed, with an error in a change of 21% (23% among films), against a bar of 11% and 64% for predicting no change", "least_change_taken_as_resolved": "26%"}, "refractive index": {"bar": "missed, with an error in a change of 4.1% among films, against a bar of 3.5% and 19% for predicting no change", "least_change_taken_as_resolved": "7%"}, "dielectric constant κ": {"bar": "missed, with an error in a change of 37% (45% among films), against a bar of 15% and 90% for predicting no change", "least_change_taken_as_resolved": "45%"}, "Tauc gap": {"bar": "missed, with an error in a change of 23%, against a bar of 9% and 39% for predicting no change", "least_change_taken_as_resolved": "26%"}, "mean bond length": {"bar": "missed, with an error in a change of 2.7% among films, against a bar of 2% and 22% for predicting no change", "least_change_taken_as_resolved": "4%"}, "mean coordination number": {"bar": "missed, with an error in a change of 13% (15% among films), against a bar of 10% and 69% for predicting no change", "least_change_taken_as_resolved": "17%"}}}, "density_g_per_cm3": {"mean": 2.89, "standard_error": 0.036, "cells": 6}, "youngs_modulus_gpa": {"mean": 96.639, "standard_error": 3.789, "cells": 6}, "refractive_index": {"mean": 1.669, "standard_error": 0.009, "cells": 4}, "static_dielectric_constant": {"mean": 9.305, "standard_error": 0.325, "cells": 4}, "tauc_gap_ev": {"mean": 5.635, "standard_error": 0.107, "cells": 4}, "mean_coordination": {"mean": 4.839, "standard_error": 0.052, "cells": 6}, "mean_bond_length_angstrom": {"mean": 2.033, "standard_error": 0.007, "cells": 6}, "formation_energy_ev_per_atom": {"mean": -3.253, "standard_error": 0.005, "cells": 6}, "reuss_lower_bound_on_youngs_modulus_gpa": 79.011, "neighbours": {"Al": {"O": {"number": 4.167, "median_distance_angstrom": 1.769}}, "Ca": {"O": {"number": 6.146, "median_distance_angstrom": 2.397}}, "O": {"Al": {"number": 1.558, "median_distance_angstrom": 1.769}, "Ca": {"number": 1.55, "median_distance_angstrom": 2.397}, "Si": {"number": 0.374, "median_distance_angstrom": 1.628}}, "Si": {"O": {"number": 4.0, "median_distance_angstrom": 1.628}}}, "spectrum": {"note": "Near and below the gap it includes the defect states that so fast a quench leaves.", "photon_energy_ev": [4.6, 5.1, 5.6, 6.1, 6.6, 7.1, 7.6, 8.1, 8.6], "epsilon_2": [0.0, 0.002, 0.021, 0.093, 0.226, 0.438, 0.696, 1.114, 1.597]}, "notes_on_the_results": {"remarks": ["HSE06's highest filled and lowest empty levels at Γ, which may be a defect's, lie 5.31, 5.05, 5.35, 5.33 eV apart in the cells. It puts the six levels on each side of the gap 1.18 eV further apart, on average, than r²SCAN does.", "Tauc's line is fitted to the cells' mean r²SCAN spectrum of independent electrons, raised by that much, where α is 30,000 to 200,000 cm⁻¹. α first reaches 10,000 cm⁻¹ at 5.95 eV and 100,000 cm⁻¹ at 7.30 eV.", "The cells' own indices are 1.695, 1.669, 1.660, 1.653, and those cells' mean density is 2.919 g/cm³."]}, "run_times": ["melt and quench on the learned potential PET-MAD-S 1.6 (with VASP's single points, to correct its pressure), 6 runs (100 to 103 atoms): 6,328 to 8,104 s each on 4 vCPUs (AMD EPYC).", "r²SCAN+rVV10 relaxation in VASP, 6 runs (100 to 103 atoms): 251 to 559 s each on 16 vCPUs (AMD EPYC, Intel Xeon).", "r²SCAN response to a field in VASP, 4 runs (100 to 103 atoms): 1,422 to 1,645 s each on 16 vCPUs (AMD EPYC).", "r²SCAN+rVV10 force constants in VASP, 4 runs (100 to 103 atoms): 692 to 1,077 s each on 16 vCPUs (AMD EPYC, Intel Xeon).", "r²SCAN+rVV10 elastic constants in VASP, 6 runs (100 to 103 atoms): 770 to 1,241 s each on 16 vCPUs (AMD EPYC, Intel Xeon).", "HSE06 levels in VASP, 4 runs (100 to 103 atoms): 126 to 193 s each on 16 vCPUs (AMD EPYC, Intel Xeon).", "r²SCAN optical spectrum in VASP, 4 runs (100 to 103 atoms): 624 to 842 s each on 16 vCPUs (AMD EPYC)."]}